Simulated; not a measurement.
{"formula": "ZrSn(BO3)2", "space_group": "R-3", "property": "refractive index and optical absorption", "method": {"name": "r²SCAN by independent particles, moved to HSE06's gap, without excitons, local fields, phonons or spin–orbit coupling", "program": "dft", "known_error": "In our tests on 54 crystals with direct gaps over 1.2 eV, it missed the refractive index measured below the gap by 3% on average, while Abbe numbers were about a quarter too high, and absorption near the edge was often only half the measured."}, "notes": ["Coordinates of k are in the reciprocal axes of the conventional cell.", "The remaining notes are on the crystal's structure and ground state.", "The gap in r²SCAN is typically 20 to 30% too narrow, by our tests."], "caution": "Some of these results are doubtful; see the notes after them.", "structure": {"cell": {"a": 5.043, "c": 16.548}, "sites": [["Zr", "3a", 0, 0, 0], ["Sn", "3b", 0, 0, 0.5], ["B", "6c", 0, 0, 0.2592], ["O", "18f", 0.0382, 0.424, 0.4082]], "relaxed_in": "r²SCAN", "starting_structure": "a calculated one, made by putting other elements into a structure from the Materials Project or the Crystallography Open Database and relaxing it with the learned potential PET-OMat"}, "values": {"refractive_index_at_long_wavelengths": 2.01, "electronic_permittivity": 4.04, "refractive_index_at_589_nm": 2.07, "refractive_index_at_589_nm_by_polarisation": {"across c": 2.09, "along c": 2.02}, "birefringence_at_long_wavelengths": 0.068, "birefringence_at_589_nm": 0.071, "abbe_number": 25, "onset_of_direct_absorption_at_1_per_μm_eV": 4.64, "onset_above_band_gap_eV": 0.05, "onset_of_direct_absorption_at_10_per_μm_eV": 4.7, "direct_absorption_at_589_nm_per_μm": 0, "efficiency_of_an_ideal_solar_cell_0.5_μm_thick_by_direct_absorption_percent": 0.0}, "ground_state": {"method": "r²SCAN", "program": "dft", "energy_above_hull_meV_per_atom": 81, "magnetic_order": "none"}, "notes_on_the_results": {"notes": ["Every transition is moved up by 0.84 eV, which makes the least direct gap 4.64 eV, as in HSE06. The band gap in HSE06 is 4.59 eV, and without phonons nothing is absorbed between the two.", "The transition across r²SCAN's least direct gap, at a point near k = (0.34, 0.11, 0.59), is weak: its Kane energy 2|p|²/m is 0.99 eV, as a mean over polarisations (1.5 across c and 0.00 along c). The first transition at that point whose mean Kane energy is 1 eV or more lies 0.44 eV higher. But absorption is strong just above that gap, so the transition across the least direct gap doesn't describe the edge.", "Some polarisation reaches 1 per μm at 4.64 eV, and at 4.76 eV all of them do, a spread of 0.13 eV. By axis, it is first reached at 4.64 eV across c and 4.76 eV along c.", "Up to 12 eV, the mean ε₂, smoothed by 0.1 eV, has peaks of 5.1 at 5.1 eV, 6.2 at 6.8 eV, 5.5 at 7.7 eV and 3.1 at 9.6 eV.", "Spin–orbit coupling, which is left out, narrows the least direct gap by 0.06 eV, and may move the onsets by as much.", "The onsets share the error of HSE06's gap. In our tests on crystals other than halides to which it gave 4 to 6 eV, HSE06 missed 14 measured band gaps by 0.4 eV on average, nearly always too narrow, and 28 edges of absorption by as much, either way."]}, "run_times": {"this_property": ["HSE06 single point with band energies (10 atoms, 50 k-points, bands at 5 k-points): 13 s on 16 vCPUs (Intel Xeon).", "r²SCAN single point with independent-particle optics (10 atoms, 196 k-points, 67 bands, k·p interpolation between the k-points): 24 s on 4 vCPUs (AMD EPYC).", "r²SCAN single point with independent-particle optics (10 atoms, 196 k-points, 1 k-point for the optics, 22 empty bands): 10 s on 4 vCPUs (AMD EPYC).", "Together these used 5.7 vCPU-minutes."]}}